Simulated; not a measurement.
{"formula": "CoSO4", "space_group": "P3_121", "property": "magnetic ground state among collinear orders", "method": {"name": "r²SCAN+U (U = 2.3 eV on Co)", "program": "dft", "known_error": "On oxides and halides with a U in our tests, it told rightly whether a magnet has a net moment or is an antiferromagnet in 158 of 184, missed measured ordered moments by 0.3 μB on average, and gave an order to 10 of 11 that really have none. Its competing phases and elements may have used any of our builds. Put on one zero, their energies agreed within 0.13 meV per atom in nine of ten, but about one magnetic run in fifty ended in another state."}, "notes": ["The moments are spins alone, and a site's is that within a sphere whose radius is about 0.4 of its atom's shortest bond.", "In our tests on oxides, the gap in r²SCAN with a U missed measured ones by 0.5 eV on average, and was about as often too wide as too narrow."], "caution": "Some of these results are doubtful; see the notes after them.", "structure": {"cell": {"a": 4.879, "c": 11.536}, "sites": [["Co", "3a", 0.4641, 0, "1/3"], ["S", "3b", 0.4556, 0, "5/6"], ["O", "6c", 0.062, 0.6592, 0.2694], ["O", "6c", 0.1406, 0.7233, 0.8079]], "relaxed_in": "r²SCAN+U (U = 2.3 eV on Co)", "starting_structure": "a calculated one from the Alexandria database"}, "values": {"magnetic_order": "antiferromagnetic", "kind_of_order_is_decided_in_this_method": true, "net_moment_μB_per_formula_unit": 0.0, "site_moments_μB": {"Co": [2.55, -2.55]}, "list_of_orders": [{"order": "the ground state's order (spins opposed in 1/3 of the Co–Co pairs at 4.56 Å, 2/3 at 4.88 Å and 1/3 at 5.49 Å)", "energy_meV_per_magnetic_atom": -1.4}, {"order": "spins opposed in 2/3 of the Co–Co pairs at 4.56 Å, 2/3 at 4.88 Å and none at 5.49 Å", "energy_meV_per_magnetic_atom": -1.0}, {"order": "spins opposed in 1/3 of the Co–Co pairs at 4.56 Å, 2/3 at 4.88 Å and all at 5.49 Å", "energy_meV_per_magnetic_atom": -1.0}, {"order": "spins opposed in 2/3 of the Co–Co pairs at 4.56 Å, 2/3 at 4.88 Å and 2/3 at 5.49 Å", "energy_meV_per_magnetic_atom": -0.6}, {"order": "spins opposed in all of the Co–Co pairs at 4.56 Å, none at 4.88 Å and all at 5.49 Å", "energy_meV_per_magnetic_atom": -0.6}, {"order": "parallel spins", "energy_meV_per_magnetic_atom": 0}]}, "ground_state": {"method": "r²SCAN+U", "program": "dft", "energy_above_hull_meV_per_atom": 42}, "notes_on_the_results": {"notes": ["By their coarse meshes of k-points, the list's energies can be several meV off.", "The crystal lies 42 meV per atom above another structure of this formula, one from the Materials Project in space group Cmcm.", "Spins are opposed in 1/3 of the Co–Co pairs at 4.56 Å and in 2/3 at 4.88 Å.", "This is the lowest state found from eight collinear starts. The list's distances and energies, per Co, are from rougher runs with fewer k-points, on the structure relaxed from parallel spins. With the full k-points, and relaxed only where that promised a gain, this state lies 1.4 meV per Co below parallel spins. Relaxing this order promised next to no gain, so its structure is the one to which the parallel start relaxed. The list leaves out further states, from −0.4 up.", "The electrons with a U may settle in several states, and this is the lowest that a search found in this cell."]}}